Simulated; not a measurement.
{"material": "amorphous SiO₂/largely crystalline HfO₂ with an oxide layer of 50% Ce and 50% Yb, at 3.6×10¹⁴ cations/cm²", "family": "thinner and thicker dipole layers between amorphous silica and largely crystalline hafnia", "design": {"dopant": "Ce", "codopant": "Yb", "share": 50, "cations": 4}, "added_cations_1e14_per_cm2": {"Ce": 1.81, "Yb": 1.81}, "method": "Learned potentials made this structure. NEP89 quenched the two films, and PET-MAD relaxed them, and then, with every mass set to 25 u, melted the middle of the stack at 5000 K, held it at 3200 K for 4.5 ps, cooled it to 1400 K in 9 ps and then to 100 K, and relaxed it. r²SCAN in VASP at 420 eV (PAW, Γ point, dipole correction) then relaxed it for up to 12 steps, towards 0.12 eV/Å. Atoms tagged 0 stayed where the potentials put them, and those tagged 2 moved as one body. A threshold shift is the vacuum step of a blank, which is the same stack with a layer of HfO₂, less this stack's. The learned potential is poor for open 4f shells, so it melted Lu in place of Yb, and only the DFT relaxation tells the two apart. There Yb is trivalent, with its 4f electrons held in the core, so their levels are left out of the gap. Our DFT code has no PAW file of Eu, Gd or Yb with 4f in the core, so VASP calculated these cells. The undoped ones are our DFT code's. The blank's layer has as many cations as this one. What HSE06 adds to the blank is taken from a blank with eight. No cell was tested for whether bonds still join the silica to the hafnia.", "check_against_measurements": "At this dose the method failed its check. With La, Al and Y, mean shifts from the blank were 0.165 V off, where predicting no shift gives 0.166, though the three came out in the measured order. From the stack with no layer, which wasn't the check's zero, they were 0.05 V off. The measured values were interpolated or scaled from other doses, and the other elements and quantities are unchecked at this one. No measured shift was compared for Ce. No measured shift was compared for Yb.", "limits": "There is no silicon channel, gate metal or fixed charge, and the layer was put at the interface by hand. The potentials have no explicit long-range electrostatics. PET-MAD's energies favour large dipoles more than r²SCAN's do, so it probably exaggerates differences between layers. The slab's free faces can set its gap. The melt's height is fixed by an assumed volume for each oxide, which the added thickness mostly repeats.", "note": "This is one small glass. Its step scatters from glass to glass by 0.6 to 1.2 V, depending on the layer, so only the mean of many is a prediction. A state's shares are of its weight inside VASP's PAW spheres, and another division would give other shares.", "zero_of_the_shifts": "The blank only adds HfO₂ to HfO₂, which should shift nothing, yet its vacuum step lies 0.21 ± 0.05 V from that of the stack with no layer, for an unknown cause. So the zero of these shifts is unsure by about that much, and those from the blank were mostly more negative than the measured ones.", "threshold_shift_of_all_cells_V": {"mean": -0.228, "standard_error": 0.074, "cells": 122, "mean_from_the_stack_with_no_layer": -0.015}, "r2SCAN": {"vacuum_step_hafnia_less_silica_eV": -0.701, "slab_gap_eV": 1.062, "highest_filled_state_shares": {"Si": 0.0, "O": 0.94, "Hf": 0.06, "Ce": 0.0, "Yb": 0.0}, "lowest_empty_state_shares": {"Si": 0.0, "O": 0.02, "Hf": 0.0, "Ce": 0.97, "Yb": 0.0}, "threshold_shift_V": -0.62, "largest_force_left_eV_per_angstrom": 0.265, "dopants": {"Ce": {"effective_coordination_number": 4.34, "oxygen_bond_angstrom": 2.182, "share_of_its_oxygens_on_Si": 0.4, "share_of_its_oxygens_on_Hf": 0.7}, "Yb": {"effective_coordination_number": 3.98, "oxygen_bond_angstrom": 2.146, "share_of_its_oxygens_on_Si": 0.89, "share_of_its_oxygens_on_Hf": 0.33}}, "Si_O_Si_bridges": 40, "oxygens_on_one_Si": 16, "O_O_bonds": 0}, "structure_from_the_learned_potentials": {"cell_angstrom": [10.5, 10.5, 28.0], "elements": "Si Si O O O O Si Si O Si Si Si O O Si O O O O O Si Si Si O Si Si O O Si Si O Si O O O O O Si Si O O O O O O O O O O O Si O Si O O O Si O O O Si O O O O O O O O Si Si O O O O O Hf Hf Hf O O O Hf O O O O O Hf O Hf O Hf O O O O Hf O O Hf O Hf Hf Hf O O Hf Hf O Hf O O O O O Hf O O O O O Hf Hf Hf O Hf O Hf O O O O O O Hf O O O O O Hf O Hf Ce O Ce O O O O Yb O Yb O", "tags": "11101110100010000010101010011111000100001110011001001010010111100110010111211111121212222121212112221222111211222212111221212112221111222222112111111111111", "positions_angstrom": [[9.436, 7.841, 13.568], [8.182, 1.107, 9.266], [1.746, 5.624, 9.514], [2.651, 1.291, 7.246], [9.791, 6.269, 13.664], [6.098, 9.643, 14.193], [3.762, 8.16, 12.354], [8.625, 1.405, 6.137], [6.693, 4.492, 11.502], [2.862, 2.906, 7.177], [1.826, 6.92, 8.53], [10.411, 3.842, 6.087], [2.916, 6.751, 12.291], [6.499, 3.457, 7.41], [7.624, 4.631, 7.454], [4.256, 3.054, 6.255], [7.015, 5.874, 6.63], [8.949, 10.359, 5.714], [7.926, 7.985, 12.774], [7.37, 8.236, 5.589], [0.55, 1.446, 10.613], [3.783, 0.12, 7.284], [2.113, 4.058, 9.784], [3.461, 9.398, 6.253], [6.796, 8.409, 11.664], [7.291, 8.768, 8.795], [8.755, 1.414, 7.78], [1.942, 4.561, 13.627], [8.899, 1.808, 14.393], [7.857, 4.022, 10.41], [0.728, 1.572, 12.218], [3.079, 5.156, 12.507], [2.096, 7.242, 5.384], [6.136, 8.044, 7.905], [7.091, 1.838, 5.651], [4.561, 4.898, 12.984], [9.135, 4.276, 7.0], [0.604, 6.722, 5.871], [6.324, 7.329, 6.441], [3.176, 3.6, 8.635], [3.718, 3.738, 15.418], [1.373, 8.066, 16.967], [7.487, 2.425, 9.988], [7.843, 4.937, 9.018], [9.776, 2.42, 5.505], [7.329, 7.948, 10.201], [1.612, 8.334, 9.28], [1.421, 3.504, 6.67], [3.222, 7.095, 7.706], [9.24, 4.176, 11.207], [3.409, 7.758, 6.228], [8.639, 8.682, 7.836], [6.17, 4.719, 13.041], [4.869, 7.239, 5.72], [3.382, 9.033, 11.06], [10.0, 7.893, 5.606], [8.78, 8.806, 6.187], [1.639, 0.318, 10.127], [7.026, 10.352, 9.043], [5.375, 7.766, 12.226], [2.425, 4.675, 15.261], [6.791, 5.88, 13.949], [0.97, 2.891, 9.89], [5.224, 0.85, 7.059], [3.758, 9.966, 8.745], [9.387, 3.345, 14.661], [2.765, 4.184, 11.264], [0.204, 5.249, 5.25], [0.657, 6.54, 7.488], [2.572, 9.556, 9.782], [5.748, 2.313, 6.538], [9.572, 0.889, 10.127], [3.677, 9.328, 17.3], [4.787, 7.856, 15.535], [7.946, 2.517, 22.744], [9.926, 0.585, 14.763], [3.376, 7.268, 16.843], [2.041, 4.182, 18.352], [1.774, 10.002, 17.312], [1.384, 4.266, 16.439], [4.632, 1.257, 14.199], [2.696, 6.021, 22.738], [7.392, 7.714, 18.17], [10.388, 2.519, 22.687], [7.601, 1.324, 15.302], [7.948, 6.015, 22.739], [2.69, 9.52, 22.742], [10.342, 7.772, 20.73], [9.093, 7.768, 22.317], [7.98, 0.83, 17.957], [6.506, 9.516, 21.217], [1.072, 2.545, 19.052], [9.094, 0.766, 22.319], [2.298, 0.112, 15.446], [7.619, 4.263, 20.927], [6.583, 9.991, 11.545], [9.178, 3.364, 17.877], [3.84, 0.768, 22.317], [5.092, 0.766, 20.732], [7.621, 0.764, 20.931], [0.126, 7.618, 18.625], [5.092, 7.766, 20.73], [3.84, 7.769, 22.314], [3.842, 4.268, 22.319], [8.666, 10.143, 16.348], [6.342, 3.918, 16.841], [9.093, 6.359, 18.144], [1.256, 6.021, 21.211], [6.724, 7.756, 14.853], [3.801, 5.718, 17.975], [6.506, 6.015, 21.216], [7.62, 7.768, 20.929], [5.092, 4.267, 20.734], [10.343, 0.768, 20.731], [10.479, 0.59, 17.273], [10.389, 6.02, 22.684], [4.346, 9.975, 15.286], [6.437, 9.36, 19.133], [3.713, 3.192, 18.346], [2.37, 7.772, 20.923], [2.371, 0.771, 20.926], [1.137, 9.424, 19.135], [6.505, 2.514, 21.217], [5.338, 2.694, 15.551], [1.254, 9.521, 21.212], [6.312, 2.563, 19.149], [6.047, 0.703, 18.473], [10.384, 9.521, 22.686], [1.257, 2.52, 21.214], [2.695, 2.52, 22.743], [2.689, 6.246, 15.333], [7.14, 6.586, 16.49], [6.448, 6.044, 19.061], [6.929, 9.108, 16.616], [5.131, 9.516, 22.685], [9.093, 4.265, 22.314], [5.137, 2.516, 22.691], [5.139, 6.02, 22.69], [7.941, 9.517, 22.75], [2.371, 4.27, 20.927], [1.278, 5.986, 19.045], [5.329, 4.36, 18.591], [10.343, 4.266, 20.729], [9.736, 1.666, 18.719], [6.404, 1.003, 12.939], [9.128, 8.855, 17.942], [8.496, 4.804, 16.628], [5.117, 0.996, 16.731], [3.321, 9.137, 13.576], [0.097, 8.78, 13.037], [8.409, 1.661, 12.859], [10.221, 4.366, 12.991], [6.34, 3.303, 13.861], [1.173, 10.455, 13.576], [8.823, 8.411, 15.014]]}, "structure_after_r2SCAN": {"cell_angstrom": [10.5, 10.5, 28.0], "elements": "Si Si O O O O Si Si O Si Si Si O O Si O O O O O Si Si Si O Si Si O O Si Si O Si O O O O O Si Si O O O O O O O O O O O Si O Si O O O Si O O O Si O O O O O O O O Si Si O O O O O Hf Hf Hf O O O Hf O O O O O Hf O Hf O Hf O O O O Hf O O Hf O Hf Hf Hf O O Hf Hf O Hf O O O O O Hf O O O O O Hf Hf Hf O Hf O Hf O O O O O O Hf O O O O O Hf O Hf Ce O Ce O O O O Yb O Yb O", "tags": "11101110100010000010101010011111000100001110011001001010010111100110010111211111121212222121212112221222111211222212111221212112221111222222112111111111111", "positions_angstrom": [[9.52, 7.83, 13.471], [8.18, 1.103, 9.264], [1.754, 5.624, 9.508], [2.651, 1.291, 7.246], [9.863, 6.254, 13.533], [6.213, 9.565, 14.176], [3.795, 8.119, 12.312], [8.625, 1.405, 6.137], [6.697, 4.438, 11.496], [2.862, 2.906, 7.177], [1.826, 6.92, 8.53], [10.411, 3.842, 6.087], [2.958, 6.706, 12.262], [6.499, 3.457, 7.41], [7.624, 4.631, 7.454], [4.256, 3.054, 6.255], [7.015, 5.874, 6.63], [8.949, 10.359, 5.714], [7.973, 7.964, 12.743], [7.37, 8.236, 5.589], [0.544, 1.449, 10.586], [3.783, 0.12, 7.284], [2.09, 4.051, 9.769], [3.461, 9.398, 6.253], [6.84, 8.391, 11.637], [7.291, 8.768, 8.795], [8.755, 1.414, 7.78], [1.96, 4.532, 13.644], [9.003, 1.794, 14.399], [7.859, 4.009, 10.396], [0.769, 1.577, 12.188], [3.078, 5.111, 12.501], [2.096, 7.242, 5.384], [6.136, 8.044, 7.905], [7.091, 1.838, 5.651], [4.554, 4.782, 12.946], [9.135, 4.276, 7.0], [0.604, 6.722, 5.871], [6.324, 7.329, 6.441], [3.176, 3.6, 8.635], [3.737, 3.6, 15.38], [1.54, 7.968, 16.952], [7.486, 2.423, 9.965], [7.843, 4.937, 9.018], [9.776, 2.42, 5.505], [7.387, 7.935, 10.18], [1.598, 8.342, 9.255], [1.421, 3.504, 6.67], [3.222, 7.095, 7.706], [9.25, 4.158, 11.173], [3.409, 7.758, 6.228], [8.639, 8.682, 7.836], [6.167, 4.662, 13.028], [4.869, 7.239, 5.72], [3.305, 9.048, 11.087], [10.0, 7.893, 5.606], [8.78, 8.806, 6.187], [1.628, 0.33, 10.076], [7.026, 10.352, 9.043], [5.394, 7.748, 12.093], [2.492, 4.604, 15.256], [6.751, 5.889, 13.869], [0.943, 2.886, 9.838], [5.224, 0.85, 7.059], [3.758, 9.966, 8.745], [9.471, 3.33, 14.715], [2.694, 4.15, 11.269], [0.204, 5.249, 5.25], [0.657, 6.54, 7.488], [2.554, 9.56, 9.766], [5.748, 2.313, 6.538], [9.564, 0.88, 10.13], [3.82, 9.246, 17.272], [4.954, 7.776, 15.564], [8.123, 2.418, 22.683], [10.048, 0.572, 14.716], [3.527, 7.175, 16.836], [2.167, 4.091, 18.354], [1.939, 9.9, 17.286], [1.462, 4.242, 16.461], [4.735, 1.177, 14.208], [2.873, 5.922, 22.677], [7.565, 7.643, 18.138], [10.565, 2.42, 22.626], [7.713, 1.254, 15.283], [8.125, 5.916, 22.678], [2.866, 9.421, 22.681], [10.518, 7.673, 20.67], [9.269, 7.67, 22.256], [8.151, 0.715, 17.929], [6.682, 9.417, 21.156], [1.228, 2.424, 19.005], [9.27, 0.667, 22.258], [2.418, 0.008, 15.42], [7.796, 4.164, 20.867], [6.651, 9.983, 11.531], [9.305, 3.202, 17.941], [4.017, 0.669, 22.256], [5.269, 0.668, 20.672], [7.798, 0.665, 20.87], [0.291, 7.533, 18.59], [5.269, 7.667, 20.669], [4.017, 7.67, 22.253], [4.019, 4.17, 22.258], [8.814, 10.062, 16.3], [6.424, 3.846, 16.808], [9.261, 6.263, 18.152], [1.433, 5.922, 21.15], [6.854, 7.695, 14.838], [3.939, 5.641, 17.979], [6.683, 5.916, 21.155], [7.797, 7.669, 20.868], [5.269, 4.168, 20.673], [10.52, 0.669, 20.67], [10.625, 0.454, 17.21], [10.566, 5.922, 22.623], [4.469, 9.886, 15.271], [6.633, 9.269, 19.093], [3.844, 3.119, 18.243], [2.547, 7.673, 20.862], [2.548, 0.672, 20.865], [1.282, 9.341, 19.097], [6.682, 2.415, 21.156], [5.38, 2.619, 15.564], [1.43, 9.422, 21.151], [6.446, 2.468, 19.097], [6.22, 0.609, 18.432], [10.561, 9.422, 22.626], [1.434, 2.421, 21.153], [2.872, 2.421, 22.682], [2.874, 6.152, 15.325], [7.384, 6.511, 16.43], [6.643, 5.92, 18.976], [7.094, 9.022, 16.593], [5.308, 9.417, 22.624], [9.27, 4.166, 22.254], [5.314, 2.417, 22.63], [5.315, 5.921, 22.629], [8.118, 9.418, 22.689], [2.548, 4.171, 20.867], [1.437, 5.91, 19.008], [5.446, 4.27, 18.567], [10.52, 4.167, 20.668], [9.917, 1.478, 18.701], [6.516, 0.963, 12.96], [9.293, 8.745, 17.88], [8.58, 4.674, 16.754], [5.262, 0.905, 16.715], [3.445, 9.05, 13.591], [0.16, 8.79, 12.91], [8.503, 1.733, 12.86], [10.243, 4.3, 12.953], [6.376, 3.276, 13.895], [1.278, 10.427, 13.529], [8.956, 8.393, 14.937]]}, "run_times": ["melt and quench of 2 cells with the learned potential PET-MAD, 64 runs (155 atoms): 1,972 to 4,486 s each on 4 vCPUs (AMD EPYC, Intel Xeon).", "r²SCAN relaxation in VASP, 128 runs (155 atoms): 1,279 to 12,850 s each on 16 vCPUs (AMD EPYC, Intel Xeon).", "HSE06 single point in VASP, 4 runs (155 atoms): 1,274 to 2,523 s each on 16 vCPUs (AMD EPYC, Intel Xeon)."]}